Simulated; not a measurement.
{"formula": "C10H10N4O", "space_group": "P-1", "property": "orbital make-up of the electronic states", "method": {"name": "r²SCAN+rVV10, with Löwdin's projections of the states", "program": "our DFT code", "known_error": "In our tests on 61 crystals, our DFT code and VASP agreed within 0.05 eV on a centre and 1 point on a share nine times in ten, but another choice of orbitals often changes a share by 10 to 60% of itself, and typically moves a centre by 0.1 eV, or by 0.3 for an early metal's d and 0.7 for a metal's p."}, "notes": ["Our DFT code projects the states on free atoms' orbitals, made orthogonal by Löwdin's method, and our own script averages over energy, so counts and shares are approximate.", "A shell's centre is the mean energy of the middle 80% of its filled states, over all its element's atoms, and its marks are the means around their 10% and 90% points. Its count includes its share of the bonds, so a formally empty shell has one too.", "Energies are from the valence-band top, and states are counted down to −12 eV. A shell may have gaps between its marks, so its centre is a mean and needn't be a level. Weight in a distant band can pull a mark far out, and the centre too.", "The shares of the highest filled and the lowest empty state are means over any states that are degenerate with them. Those within 0.3 eV can differ, since a flatter band nearby can outweigh that state.", "The rest of the states lies in shells that aren't named, such as most elements' outer s, or in no orbital, as between the atoms.", "The remaining notes are on the crystal's structure and ground state.", "In a crystal of molecules, the gap in r²SCAN+rVV10 was typically 35 to 45% narrower than by G₀W₀ in our tests."], "caution": "Some of these results are doubtful; see the notes after them.", "structure": {"cell": {"a": 6.979, "b": 7.68, "c": 9.109, "alpha": 109.13, "beta": 104.21, "gamma": 94.38}, "sites": [["C", "2i", 0.004, 0.2915, 0.1808], ["C", "2i", 0.0356, 0.0702, 0.3188], ["C", "2i", 0.0439, 0.8865, 0.8193], ["C", "2i", 0.1294, 0.4307, 0.3221], ["C", "2i", 0.1602, 0.2049, 0.4591], ["C", "2i", 0.182, 0.6176, 0.3279], ["C", "2i", 0.2053, 0.3866, 0.4621], ["C", "2i", 0.3258, 0.5385, 0.6013], ["C", "2i", 0.469, 0.9675, 0.2227], ["C", "2i", 0.4714, 0.8307, 0.7383], ["H", "2i", 0.0023, 0.0716, 0.6865], ["H", "2i", 0.0531, 0.6724, 0.9254], ["H", "2i", 0.1257, 0.6495, 0.2192], ["H", "2i", 0.1424, 0.9957, 0.9265], ["H", "2i", 0.2232, 0.1718, 0.5659], ["H", "2i", 0.3071, 0.4197, 0.8672], ["H", "2i", 0.3125, 0.3187, 0.9905], ["H", "2i", 0.3532, 0.9078, 0.107], ["H", "2i", 0.416, 0.9424, 0.3183], ["H", "2i", 0.403, 0.1044, 0.7888], ["O", "2i", 0.2216, 0.3543, 0.9097], ["N", "2i", 0.2898, 0.7568, 0.455], ["N", "2i", 0.3562, 0.7116, 0.5889], ["N", "2i", 0.4176, 0.5509, 0.7501], ["N", "2i", 0.4911, 0.2657, 0.1651]], "relaxed_in": "r²SCAN+rVV10", "starting_structure": "a measured one from the Crystallography Open Database"}, "values": {"filled_shells": {"C 2p": {"electrons_per_atom": 2.8, "centre_eV": -4.89, "lower_mark_eV": -9.6, "upper_mark_eV": -1.1}, "H 1s": {"electrons_per_atom": 0.6, "centre_eV": -5.42, "lower_mark_eV": -9.3, "upper_mark_eV": -3.0}, "O 2p": {"electrons_per_atom": 5.1, "centre_eV": -3.02, "lower_mark_eV": -6.9, "upper_mark_eV": -0.9}, "N 2p": {"electrons_per_atom": 3.4, "centre_eV": -4.39, "lower_mark_eV": -10.3, "upper_mark_eV": -0.7}}, "shares_within_0.3_eV_of_the_valence_band_top_percent": {"C 2p": 60, "N 2p": 34, "H 1s": 3, "O 2p": 2, "the rest": 1}, "shares_within_0.3_eV_of_the_conduction_band_bottom_percent": {"C 2p": 69, "N 2p": 27, "the rest": 3}, "shares_of_the_highest_filled_state_percent": {"C 2p": 51, "N 2p": 43, "H 1s": 4, "O 2p": 2, "the rest": 1}, "shares_of_the_lowest_empty_state_percent": {"C 2p": 69, "N 2p": 27, "H 1s": 1, "the rest": 4}}, "ground_state": {"method": "r²SCAN+rVV10", "program": "our DFT code", "energy_above_hull_meV_per_atom": 221, "magnetic_order": "none"}, "notes_on_the_results": {"notes": ["What a shell has below the lowest energy that is counted, as in the 2s bands of N, O and F, is left out, so its count can be short. That limit may run through a band here, so the marks and centres of N 2p may depend on it.", "The remaining notes are on the crystal's structure and ground state.", "Its volume ends 8% smaller than in the measured structure from which it began. The calculation leaves out thermal and zero-point expansion."]}, "run_times": {"this_property": ["Our DFT code, r²SCAN+rVV10 single point with density of states (50 atoms, 48 k-points, 504-point k-mesh for the density of states): 2.1 min on 16 vCPUs (Intel Xeon)."]}}